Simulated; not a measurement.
{"formula": "Mn4PuS8", "space_group": "R-3m", "property": "magnetic ground state among collinear orders", "method": {"name": "r²SCAN", "program": "dft", "known_error": "On compounds of Ce, Yb and the actinides in our tests, it told rightly whether a magnet has a net moment or is an antiferromagnet in 29 of 41, and gave moments to 30 of 43 that have no magnetic order."}, "notes": ["The moments are spins alone, and a site's is that within a sphere whose radius is about 0.4 of its atom's shortest bond.", "A label such as Mn1 counts that element's sites, in the structure's order.", "The values with spin–orbit coupling rest on a further run, with no atom moved and the spins started along c. All the others leave it out. A small change in an actinide's spin doesn't show that the coupling matters little.", "The polarisation is averaged over about 0.1 eV.", "A partly filled 5f shell has several states in r²SCAN, and a calculation can end in one that is up to 0.1 eV per atom above the lowest, with another gap and another ranking of the magnetic orders.", "The moments on plutonium are the spins alone, without the orbital moment, which opposes the spin and is usually as large or larger. The real moments on plutonium, and their order, may be quite different, or they may vanish. With five 5f electrons plutonium's real moment is about 1 μB at most, and with six it is zero, so a larger spin here doesn't mean a larger real moment.", "Without a U, r²SCAN can turn an insulating sulfide or selenide with moments into a metal, as r²SCAN did GaV₄S₈ in our tests, though most such metals had no gap in HSE06 either.", "r²SCAN can give a metal moments that are too large, or that the real one lacks, and can choose the wrong order."], "caution": "Some of these results are doubtful; see the notes after them.", "structure": {"cell": {"a": 7.021, "c": 19.67}, "sites": [["Mn", "3a", 0, 0, 0], ["Mn", "9e", 0.5, 0, 0], ["Pu", "3b", 0, 0, 0.5], ["S", "6c", 0, 0, 0.2683], ["S", "18h", 0.1625, 0.8375, 0.5975]], "relaxed_in": "r²SCAN", "starting_structure": "a calculated one from the Alexandria database"}, "values": {"magnetic_order": "ferromagnetic", "kind_of_order_is_decided_in_this_method": false, "net_moment_μB_per_formula_unit": 20.0, "magnetisation_T": 0.83, "site_moments_μB": {"Mn1": 4.16, "Mn2": 3.46, "Pu": 4.74, "S1": -0.13, "S2": -0.07}, "spin_polarisation_at_fermi_level_percent": 100, "whole_band_gap_of_the_insulating_spin_eV": 1.39, "with_spin_orbit": {"sizes_of_spin_moments_μB": {"Mn": {"from": 3.48, "to": 4.16}, "Pu": 4.52}, "net_spin_moment_μB_per_formula_unit": 19.86}, "without_it_on_the_same_k_points": {"sizes_of_spin_moments_μB": {"Mn": {"from": 3.46, "to": 4.16}, "Pu": 4.75}, "net_spin_moment_μB_per_formula_unit": 20.0}, "list_of_orders": [{"order": "parallel spins", "energy_meV_per_magnetic_atom": 0}, {"order": "spins opposed in 1/3 of the Mn1–Mn2 pairs at 3.51 Å, 1/3 of the Mn2–Pu pairs at 3.85 Å and none of the Mn1–Pu pairs at 5.21 Å", "energy_meV_per_magnetic_atom": 7.9}, {"order": "spins opposed in all of the Mn1–Mn2 pairs at 3.51 Å, all of the Mn2–Pu pairs at 3.85 Å and none of the Mn1–Pu pairs at 5.21 Å", "energy_meV_per_magnetic_atom": 11.9}, {"order": "spins opposed in all of the Mn1–Mn2 pairs at 3.51 Å, none of the Mn2–Pu pairs at 3.85 Å and all of the Mn1–Pu pairs at 5.21 Å", "energy_meV_per_magnetic_atom": 30}, {"order": "Mn opposed to Pu (spins opposed in none of the Mn1–Mn2 pairs at 3.51 Å, all of the Mn2–Pu pairs at 3.85 Å and all of the Mn1–Pu pairs at 5.21 Å)", "energy_meV_per_magnetic_atom": 75}]}, "ground_state": {"method": "r²SCAN", "program": "dft", "energy_above_hull_meV_per_atom": 53}, "notes_on_the_results": {"notes": ["By their coarse meshes of k-points, the list's energies can be several meV off.", "The magnetic order is undecided, since the lowest states are too close to rank with confidence. One of them has a net moment of 12.4 μB per formula unit, and the values are for another. The pairs that S bridges at over 140° are Mn–S–Pu at 5.21 Å (169°).", "This is the lowest state found from ten collinear starts. The list's distances and energies, per Mn or Pu atom, are from rougher runs with fewer k-points, on the structure relaxed from parallel spins. With the two compared states relaxed and with the full k-points, the best other state lies 0.9 meV per Mn or Pu atom higher. The list leaves out further states, from +25 up.", "It is a half-metal, with its gap in the minority spin. r²SCAN puts the filled 5f levels of plutonium too high and the empty ones too low, which can close a gap, and then makes its magnetic order and spin polarisation unreliable."]}}